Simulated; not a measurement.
{"material": "amorphous SiO₂/largely crystalline HfO₂ with an oxide layer of 75% In and 25% Ge", "family": "dipole layers between amorphous silica and largely crystalline hafnia", "design": {"dopant": "Ge", "codopant": "In", "share": 75}, "added_cations_1e14_per_cm2": {"Ge": 1.81, "In": 5.44}, "method": "Learned potentials made this structure. NEP89 quenched the two films, and PET-MAD relaxed them, and then, with every mass set to 25 u, melted the middle of the stack at 5000 K, held it at 3200 K for 4.5 ps, cooled it to 1400 K in 9 ps and then to 100 K, and relaxed it. r²SCAN at 500 eV (PAW, Γ point, dipole correction) then relaxed it for up to 12 steps, towards 0.12 eV/Å. Atoms tagged 0 stayed where the potentials put them, and those tagged 2 moved as one body. The undoped stacks' and crystalline oxides' values were calculated beforehand in the DFT code, with the same PAW files. A threshold shift is the vacuum step of a blank, which is the same stack with a layer of HfO₂, less this stack's.", "check_against_measurements": "This method missed its check: for six elements, differences between mean shifts were 0.32 V off, where 0.25 was allowed and predicting no change gives 0.44. That supports a large change's direction, and not its size. The other quantities are unchecked. No measured shift was compared for Ge. No measured shift was compared for In.", "limits": "There is no silicon channel, gate metal or fixed charge, and the layer was put at the interface by hand. The potentials have no explicit long-range electrostatics. PET-MAD's energies favour large dipoles more than r²SCAN's do, so it probably exaggerates differences between layers. The slab's free faces can set its gap. The melt's height is fixed by an assumed volume for each oxide, which the added thickness mostly repeats.", "note": "This is one small glass. Its step scatters from glass to glass by 0.6 to 1.2 V, depending on the layer, so only the mean of many is a prediction. A state's shares are as the DFT code divides it among the atoms, and another division would give other shares.", "zero_of_the_shifts": "The blank only adds HfO₂ to HfO₂, which should shift nothing, yet its vacuum step lies 0.26 ± 0.05 V from that of the stack with no layer, for an unknown cause. So the zero of these shifts is unsure by about that much, and those from the blank were mostly more negative than the measured ones. This layer's mean shift is negative from the blank and positive from the stack with no layer, so the calculation doesn't show which way it moves a threshold.", "threshold_shift_of_all_cells_V": {"mean": -0.143, "standard_error": 0.076, "cells": 127, "mean_from_the_stack_with_no_layer": 0.118}, "r2SCAN": {"vacuum_step_hafnia_less_silica_eV": -1.901, "slab_gap_eV": 2.524, "highest_filled_state_shares": {"Si": 0.03, "O": 0.96, "Hf": 0.0, "In": 0.01, "Ge": 0.0}, "lowest_empty_state_shares": {"Si": 0.05, "O": 0.53, "Hf": 0.02, "In": 0.4, "Ge": 0.01}, "threshold_shift_V": 0.661, "largest_force_left_eV_per_angstrom": 0.101, "dopants": {"Ge": {"effective_coordination_number": 4.41, "oxygen_bond_angstrom": 1.79, "share_of_its_oxygens_on_Si": 0.33, "share_of_its_oxygens_on_Hf": 0.44}, "In": {"effective_coordination_number": 4.63, "oxygen_bond_angstrom": 2.134, "share_of_its_oxygens_on_Si": 0.57, "share_of_its_oxygens_on_Hf": 0.33}}, "Si_O_Si_bridges": 41, "oxygens_on_one_Si": 14, "O_O_bonds": 0}, "structure_from_the_learned_potentials": {"cell_angstrom": [10.5, 10.5, 29.0], "elements": "Si Si O O O O Si Si O Si Si Si O O Si O O O O O Si Si Si O Si Si O O Si Si O Si O O O O O Si Si O O O O O O O O O O O Si O Si O O O Si O O O Si O O O O O O O O Si Si O O O O O Hf Hf Hf O O O Hf O O O O O Hf O Hf O Hf O O O O Hf O O Hf O Hf Hf Hf O O Hf Hf O Hf O O O O O Hf O O O O O Hf Hf Hf O Hf O Hf O O O O O O Hf O O O O O Hf O Hf O O In O O O Ge Ge O O O O O O O In In In O In In", "tags": "111011101000100000101010100111110001000011100110010010100101111001100101112111111212122221212121122212221112112222121112212121122211112222221121111111111111111111111", "positions_angstrom": [[2.264, 1.775, 11.188], [8.266, 0.942, 9.23], [1.785, 5.677, 9.5], [2.651, 1.291, 7.194], [2.795, 9.759, 13.651], [7.028, 6.243, 13.273], [3.923, 8.982, 12.705], [8.625, 1.405, 6.084], [4.588, 3.624, 13.255], [2.862, 2.906, 7.124], [1.826, 6.92, 8.477], [10.411, 3.842, 6.035], [1.328, 6.609, 13.929], [6.499, 3.457, 7.358], [7.624, 4.631, 7.402], [4.256, 3.054, 6.203], [7.015, 5.874, 6.578], [8.949, 10.359, 5.662], [7.543, 8.065, 10.147], [7.37, 8.236, 5.536], [8.478, 5.858, 12.538], [3.783, 0.12, 7.231], [2.548, 4.311, 9.929], [3.461, 9.398, 6.2], [9.174, 0.222, 13.947], [7.291, 8.768, 8.742], [8.755, 1.414, 7.728], [9.663, 1.744, 13.538], [0.414, 5.347, 14.368], [7.505, 3.925, 10.254], [0.944, 1.649, 15.3], [5.096, 2.878, 11.871], [2.096, 7.242, 5.331], [6.136, 8.044, 7.852], [7.091, 1.838, 5.598], [1.705, 1.667, 12.728], [9.135, 4.276, 6.947], [0.604, 6.722, 5.818], [6.324, 7.329, 6.389], [3.176, 3.6, 8.583], [1.004, 3.907, 13.807], [9.353, 5.262, 13.822], [7.933, 2.387, 9.939], [7.843, 4.937, 8.965], [9.776, 2.42, 5.452], [10.027, 9.565, 13.145], [1.687, 8.361, 9.312], [1.421, 3.504, 6.618], [3.222, 7.095, 7.654], [9.352, 7.09, 12.055], [3.409, 7.758, 6.176], [8.639, 8.682, 7.783], [6.034, 0.593, 13.536], [4.869, 7.239, 5.667], [3.501, 8.971, 11.143], [10.0, 7.893, 5.553], [8.78, 8.806, 6.135], [1.935, 0.394, 10.388], [7.026, 10.352, 8.99], [8.3, 4.645, 11.486], [0.69, 2.302, 13.808], [0.173, 5.288, 15.951], [1.589, 3.099, 10.519], [5.224, 0.85, 7.007], [3.758, 9.966, 8.692], [3.25, 2.509, 16.265], [3.88, 1.977, 11.234], [0.204, 5.249, 5.198], [0.657, 6.54, 7.436], [2.71, 9.549, 9.858], [5.748, 2.313, 6.486], [9.312, 0.171, 10.211], [0.987, 5.974, 20.174], [5.952, 3.643, 17.779], [7.956, 2.478, 23.797], [6.287, 2.515, 20.098], [7.575, 6.264, 18.336], [4.912, 4.171, 19.55], [4.822, 7.675, 19.659], [3.718, 5.942, 19.988], [3.455, 7.586, 18.071], [2.706, 5.983, 23.79], [10.121, 7.788, 19.676], [10.397, 2.481, 23.74], [0.961, 4.198, 18.268], [7.958, 5.977, 23.792], [2.699, 9.482, 23.794], [10.351, 7.734, 21.783], [9.102, 7.73, 23.37], [0.745, 1.119, 17.857], [6.515, 9.478, 22.269], [8.842, 0.511, 18.024], [9.103, 0.727, 23.372], [8.489, 4.364, 18.146], [7.628, 4.225, 21.98], [8.962, 9.535, 20.072], [3.302, 0.586, 18.049], [3.849, 0.73, 23.37], [5.101, 0.728, 21.785], [7.63, 0.726, 21.984], [2.382, 2.587, 18.221], [5.102, 7.728, 21.783], [3.849, 7.731, 23.367], [3.852, 4.23, 23.371], [10.179, 0.775, 19.702], [9.565, 10.298, 15.496], [9.003, 6.069, 19.849], [1.266, 5.983, 22.264], [7.52, 9.502, 18.641], [6.261, 5.87, 19.908], [6.516, 5.977, 22.268], [7.629, 7.73, 21.982], [5.101, 4.229, 21.787], [10.353, 0.73, 21.784], [6.223, 9.504, 20.188], [10.398, 5.982, 23.737], [2.236, 5.938, 18.58], [6.981, 3.92, 14.988], [7.496, 6.167, 16.225], [2.379, 7.734, 21.975], [2.38, 0.733, 21.978], [3.729, 9.397, 19.829], [6.514, 2.476, 22.27], [7.475, 2.397, 18.354], [1.263, 9.483, 22.264], [1.03, 2.388, 20.112], [4.78, 0.663, 19.623], [10.393, 9.483, 23.739], [1.266, 2.482, 22.266], [2.704, 2.482, 23.795], [1.023, 9.578, 19.926], [0.959, 7.612, 18.184], [8.969, 2.463, 19.77], [3.535, 4.769, 11.112], [5.14, 9.478, 23.737], [9.102, 4.227, 23.367], [5.146, 2.478, 23.743], [5.148, 5.982, 23.743], [7.951, 9.479, 23.802], [2.38, 4.232, 21.98], [3.743, 2.457, 19.739], [10.047, 4.248, 19.673], [10.352, 4.228, 21.781], [2.302, 9.245, 18.256], [5.176, 1.094, 14.859], [8.739, 7.909, 18.13], [5.007, 3.293, 15.535], [7.577, 0.107, 13.804], [5.96, 3.772, 10.809], [3.451, 4.367, 18.079], [6.501, 5.647, 14.844], [10.043, 1.119, 16.554], [1.939, 9.471, 16.178], [8.832, 2.386, 16.477], [5.3, 9.796, 12.921], [4.049, 7.492, 13.232], [6.263, 0.666, 18.194], [6.228, 7.88, 18.209], [6.154, 1.771, 12.453], [3.827, 5.549, 12.988], [1.142, 8.65, 14.365], [9.094, 8.893, 11.184], [4.776, 5.493, 15.077], [8.83, 4.387, 15.991], [3.104, 0.588, 15.465]]}, "structure_after_r2SCAN": {"cell_angstrom": [10.5, 10.5, 29.0], "elements": "Si Si O O O O Si Si O Si Si Si O O Si O O O O O Si Si Si O Si Si O O Si Si O Si O O O O O Si Si O O O O O O O O O O O Si O Si O O O Si O O O Si O O O O O O O O Si Si O O O O O Hf Hf Hf O O O Hf O O O O O Hf O Hf O Hf O O O O Hf O O Hf O Hf Hf Hf O O Hf Hf O Hf O O O O O Hf O O O O O Hf Hf Hf O Hf O Hf O O O O O O Hf O O O O O Hf O Hf O O In O O O Ge Ge O O O O O O O In In In O In In", "tags": "111011101000100000101010100111110001000011100110010010100101111001100101112111111212122221212121122212221112112222121112212121122211112222221121111111111111111111111", "positions_angstrom": [[2.546, 1.679, 11.134], [8.305, 0.899, 9.203], [1.782, 5.65, 9.486], [2.651, 1.291, 7.194], [3.364, 9.505, 13.38], [7.496, 6.271, 13.019], [4.431, 8.71, 12.386], [8.625, 1.405, 6.084], [4.75, 3.368, 13.089], [2.862, 2.906, 7.124], [1.826, 6.92, 8.477], [10.411, 3.842, 6.035], [1.821, 6.466, 13.688], [6.499, 3.457, 7.358], [7.624, 4.631, 7.402], [4.256, 3.054, 6.203], [7.015, 5.874, 6.578], [8.949, 10.359, 5.662], [7.634, 8.059, 10.124], [7.37, 8.236, 5.536], [8.878, 5.789, 12.242], [3.783, 0.12, 7.231], [2.575, 4.292, 9.934], [3.461, 9.398, 6.2], [9.72, 0.083, 13.406], [7.291, 8.768, 8.742], [8.755, 1.414, 7.728], [10.199, 1.63, 13.14], [0.824, 5.241, 14.084], [7.63, 3.875, 10.202], [1.146, 1.881, 15.207], [5.33, 2.713, 11.706], [2.096, 7.242, 5.331], [6.136, 8.044, 7.852], [7.091, 1.838, 5.598], [2.272, 1.534, 12.75], [9.135, 4.276, 6.947], [0.604, 6.722, 5.818], [6.324, 7.329, 6.389], [3.176, 3.6, 8.583], [1.474, 3.858, 13.478], [9.799, 5.21, 13.492], [8.0, 2.335, 9.904], [7.843, 4.937, 8.965], [9.776, 2.42, 5.452], [10.572, 9.426, 12.609], [1.641, 8.35, 9.328], [1.421, 3.504, 6.618], [3.222, 7.095, 7.654], [9.787, 6.92, 11.606], [3.409, 7.758, 6.176], [8.639, 8.682, 7.783], [6.541, 0.345, 13.127], [4.869, 7.239, 5.667], [3.71, 8.706, 10.936], [10.0, 7.893, 5.553], [8.78, 8.806, 6.135], [2.073, 0.267, 10.482], [7.026, 10.352, 8.99], [8.581, 4.487, 11.356], [1.144, 2.264, 13.631], [0.52, 5.078, 15.643], [1.748, 2.989, 10.575], [5.224, 0.85, 7.007], [3.758, 9.966, 8.692], [3.71, 2.112, 15.776], [4.145, 1.882, 10.945], [0.204, 5.249, 5.198], [0.657, 6.54, 7.436], [2.785, 9.45, 9.85], [5.748, 2.313, 6.486], [9.426, 0.125, 10.081], [1.415, 5.589, 19.66], [6.375, 3.282, 17.27], [8.381, 2.089, 23.291], [6.675, 2.138, 19.599], [8.008, 5.883, 17.9], [5.301, 3.79, 19.047], [5.238, 7.295, 19.159], [4.128, 5.55, 19.474], [3.884, 7.216, 17.577], [3.131, 5.594, 23.285], [10.549, 7.409, 19.175], [10.823, 2.092, 23.234], [1.387, 3.796, 17.778], [8.383, 5.588, 23.286], [3.124, 9.093, 23.289], [10.776, 7.344, 21.277], [9.528, 7.341, 22.864], [1.163, 0.719, 17.422], [6.941, 9.089, 21.764], [9.268, 0.131, 17.506], [9.528, 0.338, 22.866], [8.92, 3.985, 17.689], [8.054, 3.835, 21.474], [9.376, 9.16, 19.576], [3.816, 0.168, 17.495], [4.275, 0.34, 22.864], [5.527, 0.339, 21.279], [8.056, 0.336, 21.478], [2.786, 2.216, 17.654], [5.527, 7.338, 21.277], [4.275, 7.342, 22.861], [4.277, 3.841, 22.866], [10.598, 0.393, 19.22], [10.184, 10.102, 14.933], [9.437, 5.692, 19.385], [1.691, 5.594, 21.758], [7.95, 9.114, 18.142], [6.668, 5.479, 19.43], [6.941, 5.588, 21.763], [8.055, 7.34, 21.476], [5.527, 3.839, 21.281], [10.778, 0.34, 21.278], [6.645, 9.126, 19.685], [10.824, 5.593, 23.231], [2.651, 5.56, 18.059], [7.364, 3.724, 14.435], [7.904, 5.828, 15.838], [2.805, 7.344, 21.47], [2.806, 0.343, 21.473], [4.15, 9.027, 19.346], [6.94, 2.086, 21.764], [7.883, 2.015, 17.866], [1.688, 9.093, 21.759], [1.432, 2.014, 19.632], [5.219, 0.287, 19.123], [10.819, 9.093, 23.234], [1.692, 2.092, 21.761], [3.13, 2.093, 23.29], [1.444, 9.19, 19.455], [1.388, 7.247, 17.688], [9.376, 2.064, 19.271], [3.601, 4.778, 11.047], [5.566, 9.089, 23.232], [9.528, 3.837, 22.862], [5.572, 2.089, 23.238], [5.574, 5.593, 23.237], [8.376, 9.089, 23.297], [2.806, 3.842, 21.474], [4.142, 2.069, 19.179], [10.478, 3.852, 19.182], [10.778, 3.838, 21.276], [2.721, 8.866, 17.794], [5.821, 0.735, 14.558], [9.172, 7.53, 17.647], [5.458, 3.031, 15.161], [8.125, -0.06, 13.255], [6.105, 3.792, 10.78], [3.874, 4.003, 17.536], [6.881, 5.46, 14.437], [10.413, 0.882, 16.137], [2.389, 9.204, 15.773], [9.06, 2.034, 16.006], [5.797, 9.575, 12.47], [4.671, 7.238, 12.895], [6.692, 0.284, 17.702], [6.654, 7.499, 17.738], [6.446, 1.617, 12.16], [3.952, 5.376, 12.937], [1.558, 8.568, 13.955], [9.456, 8.722, 10.769], [5.181, 5.291, 14.804], [9.204, 4.054, 15.515], [3.855, 0.139, 15.17]]}, "run_times": ["melt and quench of 2 cells with the learned potential PET-MAD, 64 runs (165 atoms): 2,403 to 6,592 s each on 4 vCPUs (AMD EPYC, Intel Xeon).", "r²SCAN relaxation, 128 runs (165 atoms): 144 to 1,420 s each on 16 vCPUs (AMD EPYC, Intel Xeon).", "HSE06 single point, 4 runs (165 atoms): 436 to 690 s each on 16 vCPUs (AMD EPYC, Intel Xeon)."]}